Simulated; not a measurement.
{"formula": "K5La4Si4O16F", "space_group": "I-4", "property": "infrared spectrum", "method": {"name": "r²SCAN, from the harmonic vibrations at Γ and the Born charges", "program": "dft", "known_error": "In our tests of r²SCAN on 200 measured infrared and Raman lines of 41 crystals, half of the frequencies were within 1.6% and nine in ten within 7%, soft ones worst, but no intensity was compared with a measurement."}, "notes": ["By symmetry, the optical modes are 21A, seen in Raman spectra alone; and 22B + 22E, seen in both Raman and infrared spectra.", "Only a few kinds of bond are examined in naming a mode's motion, so it may also stretch others.", "The lines are at their harmonic, transverse frequencies. Stability away from Γ wasn't calculated. Intensities are areas, averaged over directions and for a mole of the formula as it's written. A relative one has the largest as 100, and is null where symmetry forbids the line. Brackets give the direction of the field that is absorbed. Only the main shares of the kinetic energy are given.", "The remaining notes are on the crystal's structure and ground state.", "The gap in r²SCAN is typically 20 to 30% too narrow, by our tests."], "caution": "Some of these results are doubtful; see the notes after them.", "structure": {"cell": {"a": 12.515, "c": 5.537}, "sites": [["K", "2a", 0, 0, 0], ["K", "8g", 0.0928, 0.3971, 0.4996], ["La", "8g", 0.1179, 0.8147, 0.5141], ["Si", "8g", 0.1035, 0.2456, 0.0078], ["O", "8g", 0.0364, 0.2062, 0.245], ["O", "8g", 0.0494, 0.199, 0.7608], ["O", "8g", 0.1149, 0.3758, 0.9963], ["O", "8g", 0.1995, 0.7752, 0.9549], ["F", "2b", 0, 0, 0.5]], "relaxed_in": "r²SCAN", "starting_structure": "a calculated one from the Materials Project"}, "values": {"infrared_active_lines": 44, "strongest_line_cm-1": 879, "its_intensity_km_per_mol": 3079, "total_intensity_km_per_mol": 18899, "highest_polar_longitudinal_frequency_cm-1": 982, "lines": [{"frequency_cm-1": 80, "symmetry": "A", "relative_intensity": null, "raman_active": true, "kinetic_energy": "La 70%, O 27%"}, {"frequency_cm-1": 87, "symmetry": "E (⊥ c)", "relative_intensity": 0, "raman_active": true, "kinetic_energy": "La 84%"}, {"frequency_cm-1": 95, "symmetry": "B (∥ c)", "relative_intensity": 2, "raman_active": true, "kinetic_energy": "La 69%, O 19%"}, {"frequency_cm-1": 107, "symmetry": "A", "relative_intensity": null, "raman_active": true, "kinetic_energy": "La 81%"}, {"frequency_cm-1": 113, "symmetry": "E (⊥ c)", "relative_intensity": 0, "raman_active": true, "kinetic_energy": "K 42%, La 39%"}, {"frequency_cm-1": 115, "symmetry": "A", "relative_intensity": null, "raman_active": true, "kinetic_energy": "O 58%, La 16%, K 16%"}, {"frequency_cm-1": 116, "symmetry": "B (∥ c)", "relative_intensity": 9, "raman_active": true, "kinetic_energy": "K 48%, La 28%, O 21%"}, {"frequency_cm-1": 123, "symmetry": "E (⊥ c)", "relative_intensity": 0, "raman_active": true, "kinetic_energy": "K 74%, O 15%"}, {"frequency_cm-1": 131, "symmetry": "A", "relative_intensity": null, "raman_active": true, "kinetic_energy": "K 90%"}, {"frequency_cm-1": 135, "symmetry": "B (∥ c)", "relative_intensity": 15, "raman_active": true, "kinetic_energy": "K 51%, O 42%"}, {"frequency_cm-1": 137, "symmetry": "B (∥ c)", "relative_intensity": 2, "raman_active": true, "kinetic_energy": "K 57%, La 33%"}, {"frequency_cm-1": 138, "symmetry": "E (⊥ c)", "relative_intensity": 4, "raman_active": true, "kinetic_energy": "K 59%, La 22%"}, {"frequency_cm-1": 148, "symmetry": "B (∥ c)", "relative_intensity": 0, "raman_active": true, "kinetic_energy": "K 76%"}, {"frequency_cm-1": 150, "symmetry": "A", "relative_intensity": null, "raman_active": true, "kinetic_energy": "La 55%, O 20%, K 19%"}, {"frequency_cm-1": 151, "symmetry": "E (⊥ c)", "relative_intensity": 6, "raman_active": true, "kinetic_energy": "K 67%, O 16%"}, {"frequency_cm-1": 157, "symmetry": "A", "relative_intensity": null, "raman_active": true, "kinetic_energy": "K 39%, La 30%, O 28%"}, {"frequency_cm-1": 159, "symmetry": "B (∥ c)", "relative_intensity": 7, "raman_active": true, "kinetic_energy": "K 57%, O 29%"}, {"frequency_cm-1": 161, "symmetry": "E (⊥ c)", "relative_intensity": 6, "raman_active": true, "kinetic_energy": "K 73%"}, {"frequency_cm-1": 170, "symmetry": "A", "relative_intensity": null, "raman_active": true, "kinetic_energy": "O 72%, K 19%", "motion": "turns SiO₄ groups"}, {"frequency_cm-1": 174, "symmetry": "B (∥ c)", "relative_intensity": 7, "raman_active": true, "kinetic_energy": "O 56%, F 25%, K 17%"}, {"frequency_cm-1": 179, "symmetry": "E (⊥ c)", "relative_intensity": 2, "raman_active": true, "kinetic_energy": "O 86%", "motion": "turns SiO₄ groups"}, {"frequency_cm-1": 187, "symmetry": "A", "relative_intensity": null, "raman_active": true, "kinetic_energy": "K 59%, O 24%"}, {"frequency_cm-1": 188, "symmetry": "E (⊥ c)", "relative_intensity": 68, "raman_active": true, "kinetic_energy": "O 40%, La 34%", "motion": "stretches La–O"}, {"frequency_cm-1": 190, "symmetry": "B (∥ c)", "relative_intensity": 0, "raman_active": true, "kinetic_energy": "K 43%, O 31%, La 18%"}, {"frequency_cm-1": 203, "symmetry": "E (⊥ c)", "relative_intensity": 22, "raman_active": true, "kinetic_energy": "O 51%, K 26%"}, {"frequency_cm-1": 203, "symmetry": "A", "relative_intensity": null, "raman_active": true, "kinetic_energy": "O 54%, Si 24%, K 20%", "motion": "shifts SiO₄ groups"}, {"frequency_cm-1": 208, "symmetry": "B (∥ c)", "relative_intensity": 0, "raman_active": true, "kinetic_energy": "La 55%, O 24%"}, {"frequency_cm-1": 212, "symmetry": "E (⊥ c)", "relative_intensity": 1, "raman_active": true, "kinetic_energy": "O 66%, K 15%", "motion": "shifts SiO₄ groups"}, {"frequency_cm-1": 213, "symmetry": "A", "relative_intensity": null, "raman_active": true, "kinetic_energy": "O 67%, K 18%"}, {"frequency_cm-1": 216, "symmetry": "B (∥ c)", "relative_intensity": 0, "raman_active": true, "kinetic_energy": "O 82%", "motion": "turns SiO₄ groups"}, {"frequency_cm-1": 226, "symmetry": "E (⊥ c)", "relative_intensity": 27, "raman_active": true, "kinetic_energy": "O 58%, Si 18%", "motion": "stretches La–O"}, {"frequency_cm-1": 229, "symmetry": "B (∥ c)", "relative_intensity": 22, "raman_active": true, "kinetic_energy": "O 48%, F 35%"}, {"frequency_cm-1": 230, "symmetry": "A", "relative_intensity": null, "raman_active": true, "kinetic_energy": "O 52%, La 18%, Si 18%", "motion": "shifts SiO₄ groups"}, {"frequency_cm-1": 234, "symmetry": "A", "relative_intensity": null, "raman_active": true, "kinetic_energy": "O 94%", "motion": "turns SiO₄ groups"}, {"frequency_cm-1": 238, "symmetry": "E (⊥ c)", "relative_intensity": 0, "raman_active": true, "kinetic_energy": "O 87%", "motion": "turns SiO₄ groups"}, {"frequency_cm-1": 240, "symmetry": "B (∥ c)", "relative_intensity": 7, "raman_active": true, "kinetic_energy": "O 61%, F 27%"}, {"frequency_cm-1": 259, "symmetry": "E (⊥ c)", "relative_intensity": 7, "raman_active": true, "kinetic_energy": "O 42%, F 32%"}, {"frequency_cm-1": 276, "symmetry": "B (∥ c)", "relative_intensity": 1, "raman_active": true, "kinetic_energy": "O 57%, Si 36%", "motion": "shifts SiO₄ groups"}, {"frequency_cm-1": 348, "symmetry": "B (∥ c)", "relative_intensity": 0, "raman_active": true, "kinetic_energy": "O 98%", "motion": "bends SiO₄ groups"}, {"frequency_cm-1": 356, "symmetry": "A", "relative_intensity": null, "raman_active": true, "kinetic_energy": "O 99%", "motion": "bends SiO₄ groups"}, {"frequency_cm-1": 360, "symmetry": "E (⊥ c)", "relative_intensity": 0, "raman_active": true, "kinetic_energy": "O 99%", "motion": "bends SiO₄ groups"}, {"frequency_cm-1": 387, "symmetry": "A", "relative_intensity": null, "raman_active": true, "kinetic_energy": "O 97%", "motion": "bends SiO₄ groups"}, {"frequency_cm-1": 393, "symmetry": "B (∥ c)", "relative_intensity": 0, "raman_active": true, "kinetic_energy": "O 98%", "motion": "bends SiO₄ groups"}, {"frequency_cm-1": 426, "symmetry": "E (⊥ c)", "relative_intensity": 0, "raman_active": true, "kinetic_energy": "O 91%", "motion": "bends SiO₄ groups"}, {"frequency_cm-1": 483, "symmetry": "B (∥ c)", "relative_intensity": 3, "raman_active": true, "kinetic_energy": "O 71%, Si 28%", "motion": "bends SiO₄ groups"}, {"frequency_cm-1": 488, "symmetry": "A", "relative_intensity": null, "raman_active": true, "kinetic_energy": "O 72%, Si 28%", "motion": "bends SiO₄ groups"}, {"frequency_cm-1": 493, "symmetry": "E (⊥ c)", "relative_intensity": 40, "raman_active": true, "kinetic_energy": "O 74%, Si 26%", "motion": "bends SiO₄ groups"}, {"frequency_cm-1": 501, "symmetry": "B (∥ c)", "relative_intensity": 8, "raman_active": true, "kinetic_energy": "O 69%, Si 30%", "motion": "bends SiO₄ groups"}, {"frequency_cm-1": 507, "symmetry": "A", "relative_intensity": null, "raman_active": true, "kinetic_energy": "O 78%, Si 21%", "motion": "bends SiO₄ groups"}, {"frequency_cm-1": 512, "symmetry": "E (⊥ c)", "relative_intensity": 16, "raman_active": true, "kinetic_energy": "O 73%, Si 26%", "motion": "bends SiO₄ groups"}, {"frequency_cm-1": 531, "symmetry": "A", "relative_intensity": null, "raman_active": true, "kinetic_energy": "O 75%, Si 24%", "motion": "bends SiO₄ groups"}, {"frequency_cm-1": 531, "symmetry": "E (⊥ c)", "relative_intensity": 0, "raman_active": true, "kinetic_energy": "O 83%, Si 15%", "motion": "bends SiO₄ groups"}, {"frequency_cm-1": 546, "symmetry": "B (∥ c)", "relative_intensity": 0, "raman_active": true, "kinetic_energy": "O 88%", "motion": "bends SiO₄ groups"}, {"frequency_cm-1": 838, "symmetry": "A", "relative_intensity": null, "raman_active": true, "kinetic_energy": "O 99%", "motion": "stretches Si–O symmetrically"}, {"frequency_cm-1": 839, "symmetry": "E (⊥ c)", "relative_intensity": 13, "raman_active": true, "kinetic_energy": "O 96%", "motion": "stretches Si–O symmetrically"}, {"frequency_cm-1": 840, "symmetry": "B (∥ c)", "relative_intensity": 2, "raman_active": true, "kinetic_energy": "O 97%", "motion": "stretches Si–O symmetrically"}, {"frequency_cm-1": 876, "symmetry": "E (⊥ c)", "relative_intensity": 38, "raman_active": true, "kinetic_energy": "O 56%, Si 44%", "motion": "stretches Si–O antisymmetrically"}, {"frequency_cm-1": 876, "symmetry": "A", "relative_intensity": null, "raman_active": true, "kinetic_energy": "O 55%, Si 45%", "motion": "stretches Si–O antisymmetrically"}, {"frequency_cm-1": 879, "symmetry": "B (∥ c)", "relative_intensity": 100, "raman_active": true, "kinetic_energy": "O 55%, Si 45%", "motion": "stretches Si–O antisymmetrically"}, {"frequency_cm-1": 896, "symmetry": "B (∥ c)", "relative_intensity": 39, "raman_active": true, "kinetic_energy": "O 55%, Si 44%", "motion": "stretches Si–O antisymmetrically"}, {"frequency_cm-1": 897, "symmetry": "A", "relative_intensity": null, "raman_active": true, "kinetic_energy": "O 55%, Si 45%", "motion": "stretches Si–O antisymmetrically"}, {"frequency_cm-1": 901, "symmetry": "E (⊥ c)", "relative_intensity": 95, "raman_active": true, "kinetic_energy": "O 58%, Si 42%", "motion": "stretches Si–O antisymmetrically"}, {"frequency_cm-1": 927, "symmetry": "A", "relative_intensity": null, "raman_active": true, "kinetic_energy": "O 55%, Si 44%", "motion": "stretches Si–O antisymmetrically"}, {"frequency_cm-1": 928, "symmetry": "E (⊥ c)", "relative_intensity": 40, "raman_active": true, "kinetic_energy": "O 55%, Si 45%", "motion": "stretches Si–O antisymmetrically"}, {"frequency_cm-1": 939, "symmetry": "B (∥ c)", "relative_intensity": 0, "raman_active": true, "kinetic_energy": "O 56%, Si 44%", "motion": "stretches Si–O antisymmetrically"}]}, "ground_state": {"method": "r²SCAN", "program": "dft", "energy_above_hull_meV_per_atom": 0, "magnetic_order": "none"}, "notes_on_the_results": {"notes": ["The second strongest line, at 901 cm⁻¹, is 95% as strong as the strongest, so a small error could make them change places.", "The Born charges, as means over directions and each element's atoms, are 1.20 for K, 4.01 for La, 2.95 for Si, −2.02 for O and −1.43 for F. A line's dipole needn't follow from the mean Born charges, since their principal values run from 2.27 to 3.42 for Si, from −3.09 to −1.26 for O and from −1.65 to −0.99 for F."]}, "run_times": {"this_property": ["r²SCAN DFPT Γ-point phonons, permittivity and Born charges with their ground state (30 atoms, 24 k-points, further k-points of its own for the field's response): 75 s on 16 vCPUs (AMD EPYC)."]}}